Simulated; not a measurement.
{"film": "amorphous InGaZnO₄", "defect": "one H in an oxygen vacancy", "method": "Plane-wave PAW DFT in VASP 6.6.1, with the potentials In_d, Ga_d_GW, Zn, O and H, at 450 eV, in a periodic amorphous cell of about 72 metal atoms, made self-consistent at the one k-point (¼, ¼, ¼). Each run begins with a rough one in PBEsol, which in a charged cell gives a BRMIX warning, as it starts from neutral atoms. Every run is a single point at a structure that r²SCAN relaxed in our DFT code, in a cell that a learned potential had quenched. A defect's structure is a minimum from a search about one site. It needn't be the lowest there, nor its charge the stable one. The cell has one defect for about 100 O, and a uniform background cancels any charge. Its O are matched to the perfect film's by the least movement, which also names any vacant site, and a distance from the defect is from the nearest of that site and its H. r²SCAN and LAK are meta-GGAs, and HSE06 is a screened hybrid. A quadrupole coupling, as NMR sees it, is C_Q = eQV_zz/h, where V_zz is the largest principal value in size of the electric field gradient at the nucleus, with the atoms at rest and no spin. η is that tensor's asymmetry, from 0 to 1, and near 1 the sign of C_Q means little. Q is 2.85783 for ²H, −25.58 for ¹⁷O, 772 for ¹¹⁵In, 107 for ⁷¹Ga and 122 for ⁶⁷Zn, in mb (Pyykkö, Mol. Phys. 116, 1328, 2018), the last good to 8%. The cores are frozen, so their polarisation is left out. The atoms described are any H, any hydroxyl's O, the nearest metal to any H on metal and, where electrons are trapped, the nearby metal or pair of metals whose spheres gain most s electrons in r²SCAN. Beside an H, those must also match the metals that hold the electrons in our DFT code. If that leaves no O or no metal, the most changed one is added, which is that within 4 Å whose 1s level the defect moves most, up or down. In, Ga and Zn count as bonded to O within 2.65, 2.35 and 2.5 Å, and to H within 2.45, 2.2 and 2.25, and H to O within 1.3.", "film's_making": "The film is modelled by 8 cubic, periodic and stoichiometric cells of 168 atoms, with no surface and no hydrogen of their own. A learned potential cooled each from a melt, at 10 K/ps from 1,900 to 700 K, at no pressure. r²SCAN relaxed the cells to zero pressure, though a cube keeps a shear stress of about 1 GPa, and aged them: it put a vacancy (neutral, and +2) or a proton at each O, or a hydride beside each metal atom, relaxed, undid that and relaxed again, and kept any form that was over 0.04 eV lower with no O–O or metal–metal bond. A wider search can still find lower ones. A sputtered or ALD film isn't made so, and its structure may differ.", "known_errors": "Against PySCF's r²SCAN with all electrons in 11 small molecules, the gradients at In, Ga and Zn were on average 10 to 12% too small with the usual potentials, and 2 to 4% with semicore ones, which free the next s and p shells. With either they were about 4% too small at O, and 3% too large at H. In four cells of amorphous InGaZnO₄, semicore potentials raised In's by 10%, Ga's by 9% and Zn's by 4%. No value here is corrected for that. In five defects' cells with the usual potentials, a cutoff of 600 eV or four k-points moved an element's in r²SCAN by under 1% on average. No larger cell was tried, and no second code has repeated a film.", "lab_check": "Against seven measured couplings of Zn, Ga and O in crystalline oxides and hydroxides, r²SCAN's median miss was 20%, which misses our bar of 15%, LAK's 20% and HSE06's 18%. r²SCAN's were 20 to 26% too small at three Ga, 43% at the one Zn, and up to 17% too large at three O. With semicore potentials, which we tried afterwards, its median miss was 18%. We found none at In or H, or in a film.", "series": "Quadrupole couplings: single H atoms in oxygen vacancies in amorphous InGaZnO₄", "cell": {"name": "cell 7, site 117", "atoms_with_no_defect": "In24 Ga24 Zn24 O96", "side_Å": 12.85, "film's_density_g/cm³": 5.84}, "charge": "−1", "hydrogen_is": "H on metal", "metals_about_the_vacant_site_in_the_perfect_film": "InGaZn", "atoms_within_4_Å_of_the_defect_or_described_below,_by_their_numbers_in_this_cell,_xyz_in_Å": "the vacant site: 0.78 2.07 -0.25; H 167: 0.00 0.00 0.00; In 2: 0.10 3.41 -0.74; Zn 69: 0.34 -0.29 -1.55; Ga 42: 0.67 2.06 1.46; Ga 44: 0.26 -1.27 1.39; O 79: 1.01 0.38 2.31; Zn 68: 3.10 1.77 -1.25; O 134: -1.04 -2.32 0.25; O 117: 1.86 -1.94 0.60; O 109: -1.46 -0.72 2.25; O 154: 2.28 0.04 -1.85; O 133: 0.26 3.48 -2.82; O 89: -0.86 0.60 -2.79; O 88: 1.92 3.05 2.39; O 103: -0.98 2.64 2.23; O 96: -2.14 3.14 -0.67; O 82: 3.84 2.83 0.09; In 8: -2.84 -1.35 0.62; O 160: 0.29 -2.04 -2.52; O 126: -3.22 0.64 0.01; Ga 46: 2.79 -1.49 -0.90; O 87: -0.47 5.14 0.44; In 6: -2.60 1.36 -1.83; O 155: 2.90 2.44 -3.04; Ga 37: 3.49 3.63 1.66; Zn 64: 0.05 1.92 -3.98; O 107: 0.42 -2.73 2.73; In 12: -1.79 1.00 3.32; In 22: -0.94 -3.52 -1.47", "about_this_form": ["Its H is bonded as at charge +1, and metals nearby trap the two further electrons. Except in Ga-rich films with no In, such forms nearly always lie over their site's form at +1 in HSE06, even with the Fermi level at the conduction edge."], "nuclei": [{"nucleus": "²H of atom 167", "is": "an H on metal", "neighbours_(and_how_many_O_each_metal_has)": "Zn at 1.61 Å (3 O), Ga at 1.90 Å (5 O); nearest O at 2.55 and 2.55 Å", "C_Q_MHz": {"r²SCAN": 0.061, "LAK": 0.063, "HSE06": 0.063}, "η": {"r²SCAN": 0.32, "LAK": 0.32, "HSE06": 0.33}}, {"nucleus": "¹⁷O of atom 134", "is": "the most changed O within 4 Å", "neighbours_(and_how_many_O_each_metal_has)": "Ga at 2.02 Å (5 O), In at 2.08 Å (5 O), In at 2.10 Å (5 O), Zn at 2.40 Å (5 O)", "from_the_defect_Å": 2.55, "in_the_perfect_film": "Ga at 2.04 Å (5 O), Zn at 2.09 Å (4 O), In at 2.19 Å (5 O), In at 2.25 Å (6 O)", "moved_from_there_Å": 0.9, "in_the_perfect_film_in_r²SCAN": {"C_Q_MHz": -2.44, "η": 0.43}, "C_Q_MHz": {"r²SCAN": 4.03, "LAK": 3.8, "HSE06": 4.21}, "η": {"r²SCAN": 0.08, "LAK": 0.12, "HSE06": 0.04}}, {"nucleus": "⁶⁷Zn of atom 69", "is": "the nearest metal to an H on metal", "neighbours": "O at 1.94, 2.00 and 2.00 Å; H at 1.61 Å; nearest metal Ga at 2.81 Å", "from_the_defect_Å": 1.61, "in_the_perfect_film": "O at 1.93, 1.93, 2.03 and 2.09 Å; nearest metal Ga at 2.88 Å", "moved_from_there_Å": 0.16, "in_the_perfect_film_in_r²SCAN": {"C_Q_MHz": 17.4, "η": 0.75}, "C_Q_MHz": {"r²SCAN": 17.5, "LAK": 17.8, "HSE06": 17.9}, "η": {"r²SCAN": 0.69, "LAK": 0.71, "HSE06": 0.72}}, {"nucleus": "¹¹⁵In of atom 2", "is": "a metal with a share of the trapped electrons", "neighbours": "O at 2.08, 2.17 and 2.26 Å; nearest metal Ga at 2.64 Å", "from_the_defect_Å": 1.57, "in_the_perfect_film": "O at 2.04, 2.11, 2.11, 2.19 and 2.60 Å; nearest metal Ga at 2.95 Å", "moved_from_there_Å": 0.55, "s_electrons_gained_in_r²SCAN": 0.14, "in_the_perfect_film_in_r²SCAN": {"C_Q_MHz": -288, "η": 0.55}, "C_Q_MHz": {"r²SCAN": 361, "LAK": 364, "HSE06": 383}, "η": {"r²SCAN": 0.74, "LAK": 0.77, "HSE06": 0.78}}, {"nucleus": "⁷¹Ga of atom 42", "is": "a metal with a share of the trapped electrons", "neighbours": "O at 1.84, 1.91 and 1.91 Å; nearest metal In at 2.64 Å", "from_the_defect_Å": 1.71, "in_the_perfect_film": "O at 1.81, 1.82, 1.86 and 1.88 Å; nearest metal Ga at 3.15 Å", "moved_from_there_Å": 0.13, "s_electrons_gained_in_r²SCAN": 0.07, "in_the_perfect_film_in_r²SCAN": {"C_Q_MHz": 8.9, "η": 0.73}, "C_Q_MHz": {"r²SCAN": -12.9, "LAK": -14.2, "HSE06": -13.2}, "η": {"r²SCAN": 0.68, "LAK": 0.62, "HSE06": 0.68}}], "other_atoms_within_4_Å": {"columns": "the atom (and its neighbours), its distance from the defect in Å, C_Q in MHz in the perfect film in r²SCAN, the same here in r²SCAN, LAK and HSE06, and η here in r²SCAN", "rows": ["Ga 44 (5 O and 1 H, was 5 O) 1.90 -15.5 -11.9 -11.9 -12.3 0.25", "O 79 (Ga3) 2.55 6.16 5.68 5.33 5.90 0.49", "Zn 68 (4 O) 2.55 28.4 34.5 35.1 35.2 0.83", "O 117 (InGa2) 2.75 4.97 4.87 4.52 5.12 0.56", "O 109 (In2GaZn) 2.77 -3.20 -3.08 -2.91 -3.25 0.26", "O 154 (GaZn3) 2.94 2.15 -2.15 -2.02 -2.28 0.06", "O 133 (InZn2) 2.97 5.78 4.70 4.47 4.87 0.91", "O 89 (In2Zn2) 2.98 1.84 1.04 1.02 -1.09 0.92", "O 88 (Ga2Zn) 3.03 4.67 4.71 4.37 4.91 0.47", "O 103 (In2Ga) 3.09 4.72 4.84 4.52 5.08 0.33", "O 96 (In3Zn) 3.13 -2.98 -2.58 2.50 -2.68 1.00", "O 82 (GaZn2) 3.17 4.27 4.19 3.82 4.39 0.81", "In 8 (5 O) 3.20 -156 -224 -222 -236 0.40", "O 160 (In2GaZn) 3.26 -2.62 3.76 3.57 3.85 0.68", "O 126 (In3) 3.28 5.36 5.53 5.06 5.85 0.41", "Ga 46 (4 O) 3.29 -4.8 9.0 9.1 9.4 0.16", "O 87 (In2Ga) 3.38 6.48 5.67 5.23 5.97 0.65", "In 6 (5 O) 3.46 171 194 190 203 0.62", "O 155 (InZn3) 3.52 1.25 1.43 1.27 1.54 0.62", "Ga 37 (4 O) 3.67 -15.7 -13.2 -13.2 -13.7 0.68", "Zn 64 (4 O) 3.80 20.6 20.9 21.4 21.2 0.59", "O 107 (In2GaZn) 3.88 -3.54 -3.41 -3.22 -3.61 0.61", "In 12 (5 O) 3.89 -171 -162 -160 -171 0.62", "In 22 (5 O, was 6 O) 3.93 -187 159 155 167 0.55"]}, "run_times": ["r²SCAN ground state, with core levels and field gradients, in VASP, 2 runs (168 atoms): 541 to 803 s each on 16 vCPUs (AMD EPYC, Intel Xeon).", "LAK ground state, with core levels and field gradients, in VASP (168 atoms): 887 s on 16 vCPUs (AMD EPYC).", "HSE06 ground state, with core levels and field gradients, in VASP (168 atoms): 3,062 s on 16 vCPUs (AMD EPYC)."]}